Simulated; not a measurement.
{"formula": "CaAg6Ge2", "space_group": "P4/mmm", "property": "plasma frequency and Fermi velocity", "method": {"name": "r²SCAN", "program": "The DFT code and BoltzTraP2 26.3.1", "known_error": "In our tests on 28 metals, its plasma frequencies missed the measured ones by 13% in the median and were mostly too high, most of all in the magnets Fe and FeSn, at 1.7 and 2.6 times the measured."}, "notes": ["BoltzTraP2 interpolated the bands from 288 irreducible k-points. The sums over the Fermi surface are at 300 K, without spin–orbit coupling. The plasma frequency is Drude's, unscreened. All electrons are taken to have one mean free path λ, which isn't calculated. Correlations that make electrons heavier are left out."], "structure": {"cell": {"a": 4.302, "c": 9.277}, "sites": [["Ca", "1a", 0, 0, 0], ["Ag", "1b", 0, 0, 0.5], ["Ag", "1d", 0.5, 0.5, 0.5], ["Ag", "4i", 0, 0.5, 0.2924], ["Ge", "2h", 0.5, 0.5, 0.1297]], "relaxed_in": "r²SCAN", "starting_structure": "a calculated one from the Alexandria database"}, "values": {"plasma_frequency_eV": 5.45, "rms_fermi_velocity_1e5_m_per_s": 8.48, "resistivity_times_mean_free_path_1e-16_ohm_m2": 15.0, "lowest_plasma_frequency_eV": 5.32, "highest_plasma_frequency_eV": 5.7, "resistivity_times_mean_free_path_along_best_axis_1e-16_ohm_m2": 14.0, "resistivity_times_mean_free_path_along_worst_axis_1e-16_ohm_m2": 15.5}, "ground_state": {"method": "r²SCAN", "program": "dft", "energy_above_hull_meV_per_atom": 34, "magnetic_order": "none"}, "notes_on_the_results": {"notes": ["The plasma frequency is 5.32 eV in the ab plane and 5.70 along c, with a root mean square of 5.45. On their own k-mesh, these sums have 0.30 states per eV and atom at the Fermi level.", "The resistivity times λ is 15.5 × 10⁻¹⁶ Ω m² in the ab plane and 14.0 along c, with a harmonic mean of 15.0."]}, "run_times": {"this_property": ["r²SCAN single point with band energies (9 atoms, 294 k-points, bands at 56 k-points): 19 s on 4 vCPUs (AMD EPYC).", "r²SCAN single point with band energies, 4 runs (9 atoms, 294 k-points): from 11 s (bands at 126 k-points) to 18 s (bands at 320 k-points) on 16 vCPUs (AMD EPYC), summing to 58 s.", "BoltzTraP2, band interpolation and Boltzmann transport, 3 runs (9 atoms): from 17 s (6 bands, 56 irreducible k-points) to 18 s (7 bands, 288 irreducible k-points) on 4 vCPUs (AMD EPYC), summing to 53 s.", "Together these used 20 vCPU-minutes."]}}